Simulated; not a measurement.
{"formula": "BaMg4In2", "space_group": "P4_2/mnm", "property": "plasma frequency and Fermi velocity", "method": {"name": "r²SCAN", "program": "The DFT code and BoltzTraP2 26.3.1", "known_error": "In our tests on 28 metals, its plasma frequencies missed the measured ones by 13% in the median and were mostly too high, most of all in the magnets Fe and FeSn, at 1.7 and 2.6 times the measured."}, "notes": ["BoltzTraP2 interpolated the bands from 378 irreducible k-points. The sums over the Fermi surface are at 300 K, without spin–orbit coupling. The plasma frequency is Drude's, unscreened. All electrons are taken to have one mean free path λ, which isn't calculated. Correlations that make electrons heavier are left out."], "caution": "The crystal's structure or ground state is in some doubt; see the notes after the results.", "values": {"plasma_frequency_eV": 3.28, "rms_fermi_velocity_1e5_m_per_s": 4.29, "resistivity_times_mean_free_path_1e-16_ohm_m2": 21.5, "lowest_plasma_frequency_eV": 3.23, "highest_plasma_frequency_eV": 3.38, "resistivity_times_mean_free_path_along_best_axis_1e-16_ohm_m2": 20.5, "resistivity_times_mean_free_path_along_worst_axis_1e-16_ohm_m2": 22.0}, "structure": {"cell": {"a": 8.968, "c": 4.807}, "sites": [["Ba", "2a", 0, 0, 0], ["Mg", "8i", 0.1555, 0.5904, 0], ["In", "4f", 0.2827, 0.2827, 0]], "relaxed_in": "r²SCAN", "starting_structure": "a calculated one from the Alexandria database"}, "ground_state": {"method": "r²SCAN", "program": "dft", "energy_above_hull_meV_per_atom": 37, "magnetic_order": "none"}, "notes_on_the_results": {"notes": ["The plasma frequency is 3.23 eV in the ab plane and 3.38 along c, with a root mean square of 3.28. On their own k-mesh, these sums have 0.62 states per eV and atom at the Fermi level.", "The resistivity times λ is 22.0 × 10⁻¹⁶ Ω m² in the ab plane and 20.5 along c, with a harmonic mean of 21.5.", "The remaining notes are on the crystal's structure and ground state.", "Another structure of this formula, one from Alexandria in space group R-3m, lies 18 meV per atom below the crystal."]}, "run_times": {"this_property": ["r²SCAN single point with band energies, 7 runs (14 atoms, 108 k-points): from 8 s (bands at 74 k-points) to 35 s (bands at 320 k-points) on 16 vCPUs, summing to 2.1 min.", "BoltzTraP2, band interpolation and Boltzmann transport, 4 runs (14 atoms, 12 bands): from 3 s (156 irreducible k-points) to 6 s (378 irreducible k-points) on 4 vCPUs (AMD EPYC), summing to 17 s.", "Together these used 34 vCPU-minutes."]}}